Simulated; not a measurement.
{"formula": "Nb3Mo7", "space_group": "C2/m", "property": "electric field gradients and quadrupole couplings", "method": {"name": "r²SCAN", "program": "dft", "known_error": "In our tests on 74 crystals, 83 quadrupole couplings of various elements lay typically 10% from the measured ones, and within 25% four times in five, though small ones can be far off."}, "caution": "Some of these results are doubtful; see the notes after them.", "values": {"sites": null}, "structure": {"cell": {"a": 13.534, "b": 4.513, "c": 5.53, "beta": 105.75}, "sites": [["Nb", "2a", 0, 0, 0], ["Nb", "4i", 0.1993, 0, 0.7999], ["Mo", "2c", 0, 0, 0.5], ["Mo", "4i", 0.1997, 0, 0.3027], ["Mo", "4i", 0.3998, 0, 0.6004], ["Mo", "4i", 0.4014, 0, 0.1025]], "relaxed_in": "r²SCAN", "starting_structure": "a calculated one from the Alexandria database"}, "ground_state": {"method": "r²SCAN", "program": "dft", "energy_above_hull_meV_per_atom": 6, "magnetic_order": "none"}, "notes_on_the_results": {"notes": ["The gradients are for atoms at rest. Vzz is the tensor's principal value of largest size, in 10²¹ V/m², and η its asymmetry. C_Q is the size of eQVzz/h, for ⁹³Nb, which has spin 9/2 and Q = −320 mb (Stone, IAEA, INDC(NDS)-0833, 2021). A site's number counts its element's sites in the structure's order. None is given as a value, since a gradient at Nb didn't settle.", "At Nb1, Vzz = −1.39 at 56° to its shortest bond (to Mo) and η = 0.11, so ⁹³Nb has C_Q = 10.7 MHz and its highest NQR line at 1.79 MHz.", "The gradient at Nb2 didn't settle, since its Vzz of about +0.17 changes by 0.07 on a coarser mesh of k-points.", "By Löwdin's projections, Nb1's d orbitals hold 4.28 electrons, and dxy + dx²−y² − (dxz + dyz)/2 − dz² is −0.01, with z along the axis of Vzz. These counts move charge from anions to cations, so they compare only between sites with like neighbours, and to about 0.03 electron. A positive imbalance makes Vzz more positive, but uneven p orbitals, which aren't counted, often outweigh it.", "Vzz at other sites: Mo1 +1.93, Mo2 +0.86, Mo3 +1.00, Mo4 +1.50 (with η = 0.89, so of unsure sign).", "At another element's site that isn't called unsure, a coarser mesh of k-points may change the gradient by up to a quarter, or by 0.04 × 10²¹ V/m² where it is small."]}, "run_times": {"this_property": ["r²SCAN single point with electric field gradients, 2 runs (10 atoms): 16 s (1,296 k-points) and 27 s (2,700 k-points) on 16 vCPUs (AMD EPYC).", "r²SCAN single point (10 atoms, 588 k-points): 11 s on 16 vCPUs (AMD EPYC).", "Together these used 14 vCPU-minutes."]}}